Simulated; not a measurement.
{"what": "The passage of one In atom through monolayer 1H-TaS₂ with no defect.", "series": ["Metals through monolayer 1H-TaS₂ with no defect (the metal changes)", "In through openings in monolayer 1H-TaS₂ (the opening changes)", "In through sheets with no defect (the sheet changes)"], "method": "Plane-wave PAW DFT in our DFT code, with a smooth cutoff about 360 eV, Gaussian smearing of 0.1 eV, a dipole correction and a search for lower electronic states at each minimum and top. Structures, and every value that names no other method, are from rev-vdW-DF2 on a shifted 2×2 k-mesh, at its own lattice constant. The values of r²SCAN+rVV10, RPBE are single points at those structures, and not their own minima or saddles. RPBE has no dispersion. In our tests r²SCAN+rVV10 made cells of this sheet magnetic with no guest, which is probably false and makes that method's values noisy. Each value under energies includes the change that rev-vdW-DF2 gave on a shifted 4×4 k-mesh. The periodic cell is neutral, with one guest, and the sheet free-standing, with no substrate, metal film or field. Energies are static, with no zero-point or thermal terms, and with collinear spin and no spin–orbit coupling.", "search": "The learned potential PET-MAD-S 1.6 proposed the structures: it dropped the atom on up to ten spots of each face (or of one, where they're alike) and put it at 16 random places in the sheet, all within 2.5 Å of the cell's middle, and relaxed 12 ways through, of which 3 had their minima relaxed in DFT. The minima and tops given here were then relaxed in rev-vdW-DF2, with every atom free and the cell fixed, the tops by a climbing elastic band. The atom was also dropped on any of the usual sites that those lacked in rev-vdW-DF2 itself. The path is the lowest over all those hops, which may be joined through copies by symmetry. Hops that looked far lower than the highest weren't climbed. No path was tried on which the atom stays behind in place of one of the sheet's, so a lower route may exist. The landings and the path were chosen on the coarser k-mesh. In choosing the deepest minimum, one more within 0.15 eV of the lowest was also compared on the finer one.", "lab_check": "The barriers are unchecked, as we found no measured one for a metal's passage through a known opening. Against related measurements, mostly on supported sheets or bulk crystals, r²SCAN+rVV10 missed two of our marks. Taking a top under the free atom's energy plus 0.3 eV as passable, it gave 4 of 5 reported outcomes (3 of them inferred with DFT's help), but not the only one that was blocked, Au at bilayer silica. For K on graphene it gave a binding 46% (0.46 eV) stronger, and a height just over 7% lower, than those on graphite, against marks of 25% and 7%. It met our marks on 6 bond lengths in graphene's holes (1.2% off on average; 4 are EXAFS fits of N-doped carbon powders) and on adatoms' sites and magnetism (5 of 6 right, but not Co's site).", "known_errors": "The search can miss a lower path or minimum. A second one, with other random starts and twice the effort, moved 5 of 58 random cases' barriers by over 0.1 eV: one down by 0.4 eV (53%), and four up by 8 to 14%. Another learned potential led DFT to a barrier over 0.1 eV lower in 2 of 27 (by 4 to 5%), and to such a deeper minimum in 1 of 28 (by 7% of its binding). Cells about twice as large moved 10 barriers by 0.05 eV on average (1.5% of their mean, but 45% of the smallest), and their binding energies by up to 7%, though the cases that depend most on the k-mesh weren't among them. In 4 cases VASP, on the same structures, differed by up to 0.02 eV in the barrier (at most 8%) and up to 0.13 eV in the binding energy (29% of that one).", "definitions": "A minimum counts if the guest has pulled none of the sheet's atoms from its place, or else only where no other was found. A landing is the lowest such one that an atom dropped from that side relaxed into, which can lie within the sheet, or at which the proposed paths stopped at over 2.1 Å from the middle on that side, if the way from there has the same top. A barrier is the path's top over that landing, so it leaves out the energy to get away again afterwards. The binding energy is the free atom's and the empty sheet's, less that of the deepest minimum that counts, which needn't lie on the path. A height is over the sheet's middle plane, as that lies about the atom. The solid metal is tetragonal In.", "empty_sheet": {"cell": "Ta16S32", "unstrained_lattice_constant_A": 3.325, "faces_are_alike": true, "widest_straight_channel_radius_to_the_nuclei_A": 1.92, "cell_moment_muB": {"rev-vdW-DF2": 0.0, "r²SCAN+rVV10": 0.02, "RPBE": 0.05}, "work_function_of_the_upper_face_eV": 6.12}, "free_atom_moment_muB": {"rev-vdW-DF2": 1.0, "r²SCAN+rVV10": 1.0, "RPBE": 1.0}, "energies": {"barrier_from_above_eV": {"rev-vdW-DF2": 5.58, "r²SCAN+rVV10": 5.72, "RPBE": 5.55}, "binding_energy_eV": {"rev-vdW-DF2": 3.19, "r²SCAN+rVV10": 3.04, "RPBE": 2.58}, "top_over_the_free_atom_eV": {"rev-vdW-DF2": 2.4, "r²SCAN+rVV10": 2.68, "RPBE": 2.97}, "deepest_minimum_over_the_solid_metal_eV": {"rev-vdW-DF2": -0.76}, "top_over_the_solid_metal_eV": {"rev-vdW-DF2": 4.82}}, "agreement": {"barrier_from_above": "The 3 functionals span 0.17 eV (3% of rev-vdW-DF2's value), and agree on the sign.", "binding_energy": "The 3 functionals span 0.61 eV (19% of rev-vdW-DF2's value), and agree on the sign.", "top_over_the_free_atom": "The 3 functionals span 0.57 eV (24% of rev-vdW-DF2's value), and agree on the sign."}, "rates": {"about": "log₁₀ of the passages a second of an atom at the upper landing, by Arrhenius's law with an assumed, and not calculated, attempt frequency of 10¹³ per second. It leaves out getting away on the far side, and the atom's leaving by easier ways.", "at_100_C": {"rev-vdW-DF2": -62.4, "r²SCAN+rVV10": -64.3, "RPBE": -62.0, "spread_in_decades": 2.3}, "at_400_C": {"rev-vdW-DF2": -28.8, "r²SCAN+rVV10": -29.8, "RPBE": -28.6, "spread_in_decades": 1.3}}, "landing_from_above": {"height_A": 3.73, "nearest_neighbours_A": {"S": [2.9, 2.9, 2.91], "Ta": [3.75]}, "guest_hirshfeld_moment_muB": 0.0, "guest_bader_charge_e": 0.69, "largest_move_of_a_sheet_atom_A": 0.05, "cell_moment_muB": {"rev-vdW-DF2": 0.0, "r²SCAN+rVV10": 0.09, "RPBE": 0.0}, "work_function_of_the_upper_face_eV": 5.4}, "top_of_the_path": {"height_A": 1.91, "nearest_neighbours_A": {"S": [2.34, 2.52, 2.54], "Ta": [3.02]}, "guest_hirshfeld_moment_muB": 0.0, "guest_bader_charge_e": 1.0, "sheet_bonds_opened": ["S–Ta from 2.48 to 4.74 Å", "S–Ta from 2.48 to 4.11 Å", "S–Ta from 2.48 to 5.14 Å", "S–Ta from 2.48 to 4.12 Å"], "sheet_bonds_made": ["S–Ta from 5.31 to 2.62 Å", "S–Ta from 4.15 to 2.35 Å"], "largest_move_of_a_sheet_atom_A": 2.45, "cell_moment_muB": {"rev-vdW-DF2": 0.0, "r²SCAN+rVV10": 1.18, "RPBE": 0.0}, "work_function_of_the_upper_face_eV": 5.3, "energy_of_bending_the_sheet_alone_eV": 5.85}, "path": {"about": "From above to below, in rev-vdW-DF2, without the finer mesh. Energies count from the landing from above, and the images' include the smearing's entropy.", "steps": [{"minimum_eV": 0.0, "height_A": 3.73, "nearest_neighbours_A": {"S": [2.9, 2.9, 2.91], "Ta": [3.75]}}, {"hop": "climbed", "top_eV": 5.62, "images_height_A": [3.73, 3.83, 3.67, 1.91, 0.21, -1.08, -2.77, -3.68, -3.75], "images_eV": [0.01, 2.55, 4.54, 5.63, 5.39, 4.82, 3.62, 0.24, 0.1], "images_cell_moment_muB": [0, 0, 0, 0, 0, 0, 0, 0, 0]}, {"minimum_eV": 0.1, "height_A": -3.75, "nearest_neighbours_A": {"S": [2.91, 2.91, 2.93]}}, {"hop": "not climbed, as it looked far lower than the highest"}, {"minimum_eV": 0.0, "height_A": -3.73, "nearest_neighbours_A": {"S": [2.9, 2.9, 2.91], "Ta": [3.75]}}], "higher_paths_tops_eV": [6.23, 6.24]}, "structures": {"about": "Cartesian positions in Å, from rev-vdW-DF2, of the guest and of 24 of the sheet's atoms about its way.", "cell": [[13.302, 0.0, 0.0], [-6.651, 11.52, 0.0], [0.0, 0.0, 17.0]], "empty": ["Ta 0.00 1.92 0.00", "S 1.66 0.96 1.57", "S 1.66 0.96 -1.57", "S 0.00 3.84 1.57", "S 0.00 3.84 -1.57", "Ta 1.66 -0.96 0.00", "S 3.32 -1.92 1.56", "S 3.32 -1.92 -1.56", "Ta 3.31 1.92 0.00", "Ta -3.32 -3.83 0.00", "S -1.67 -4.80 1.57", "S -1.67 -4.80 -1.56", "Ta -4.98 -0.96 0.00", "S -3.33 -1.92 1.57", "S -3.33 -1.92 -1.57", "Ta -3.33 1.92 0.00", "S -1.66 0.96 1.57", "S -1.66 0.96 -1.57", "Ta -0.01 -3.83 0.00", "S 1.66 -4.80 1.55", "S 1.66 -4.80 -1.55", "Ta -1.67 -0.96 0.00", "S 0.00 -1.92 1.57", "S 0.00 -1.92 -1.57"], "landing_from_above": ["In -1.66 -0.98 3.72", "Ta 0.03 1.92 -0.01", "S 1.66 0.96 1.59", "S 1.67 0.96 -1.58", "S 0.00 3.84 1.56", "S 0.00 3.84 -1.56", "Ta 1.68 -0.92 -0.01", "S 3.32 -1.93 1.56", "S 3.33 -1.93 -1.56", "Ta 3.31 1.90 0.01", "Ta -3.31 -3.88 -0.01", "S -1.66 -4.80 1.59", "S -1.66 -4.80 -1.59", "Ta -5.00 -0.92 -0.01", "S -3.33 -1.93 1.55", "S -3.34 -1.93 -1.55", "Ta -3.35 1.91 -0.01", "S -1.66 0.97 1.56", "S -1.66 0.97 -1.56", "Ta -0.02 -3.88 -0.01", "S 1.66 -4.79 1.57", "S 1.67 -4.80 -1.57", "Ta -1.67 -0.95 -0.03", "S 0.01 -1.93 1.54", "S 0.01 -1.93 -1.55"], "top_of_the_path": ["In -1.09 -1.36 2.45", "Ta -0.08 1.88 -0.11", "S 1.61 0.97 1.54", "S 1.61 0.86 -1.52", "S -0.02 3.75 1.51", "S 0.10 3.82 -1.61", "Ta 1.88 -1.05 0.17", "S 3.74 -1.90 1.54", "S 3.28 -1.92 -1.60", "Ta 3.35 1.94 -0.09", "Ta -3.27 -3.96 0.43", "S -1.46 -4.94 1.77", "S -1.61 -4.59 -1.28", "Ta -5.39 -0.59 -0.99", "S -3.28 -2.61 2.74", "S -3.30 -1.83 -0.86", "Ta -3.25 2.07 -0.43", "S -1.98 0.84 1.60", "S -1.63 0.98 -1.75", "Ta 0.24 -3.88 0.27", "S 1.92 -5.03 1.61", "S 1.66 -4.67 -1.53", "Ta -3.79 -0.86 1.21", "S 1.02 -2.36 2.22", "S -0.24 -1.72 -0.69"]}, "run_times": ["relaxation with rev-vdW-DF2 in our DFT code (3 atoms): 9 s on 8 vCPUs (AMD EPYC).", "starting structures, relaxed by the learned potential PET-MAD-S 1.6 (48 atoms): 29 s on 4 vCPUs (AMD EPYC).", "rev-vdW-DF2 relaxations in our DFT code, with searches for lower electronic states, 8 runs (48 to 49 atoms): 63 to 210 s each on 16 vCPUs (AMD EPYC).", "a search for resting places and paths, by the learned potential PET-MAD-S 1.6 (49 atoms): 1,196 s on 8 vCPUs (AMD EPYC).", "rev-vdW-DF2 climbing elastic band in our DFT code, with a search for lower electronic states at its top, 3 runs (49 atoms): 447 to 639 s each on 16 vCPUs (AMD EPYC).", "single points in our DFT code, with searches for lower electronic states, by rev-vdW-DF2, r²SCAN+rVV10, RPBE, 5 runs (1 to 49 atoms): 198 to 2,705 s each on 16 vCPUs (AMD EPYC, Intel Xeon, Intel Xeon 6975P-C).", "single points in our DFT code, with searches for lower electronic states, by rev-vdW-DF2 (48 atoms): 141 s on 16 vCPUs (AMD EPYC).", "rev-vdW-DF2 relaxation of the solid metal in our DFT code (1 atoms): 24 s on 8 vCPUs (AMD EPYC)."]}